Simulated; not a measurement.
{"formula": "HgIn4As4Se", "space_group": "R3m", "property": "Seebeck coefficient against doping and temperature", "of": {"carriers": "electrons"}, "method": {"name": "Boltzmann equation at a constant relaxation time, on HSE06's bands with spin–orbit coupling, as our own script fitted them to its levels and r²SCAN's", "program": "The DFT code and BoltzTraP2 26.3.1", "known_error": "In our tests on five undoped semimetals at 300 K, it had the wrong sign in two, and missed the measured coefficients by 8 to 79 μV/K, while it gave another, Fe₂VAl, a false gap of about 1 eV. In later tests with the DFT code on ScAs and WSi₂, whose bands overlap by over 1 eV, it had the right signs, and missed their small coefficients by up to 7 μV/K. In our tests on 16 doped crystals with gaps under 1 eV in r²SCAN, it missed 66 measured coefficients by 20 μV/K in the median, and nine in ten by under 70."}, "notes": ["BoltzTraP2 interpolated the bands from 95 k-points that symmetry leaves distinct, and misses further points near the edges by about 7 meV.", "The undoped values hang on the gap, and the coefficient above all on the assumption that electrons and holes have the same relaxation time. At 300 K they hold only for a perfect crystal, since a real one's defects can outnumber so few carriers.", "Each mass is that of one parabolic band with as many electrons and the same conductivity or Seebeck coefficient. Those are of the electrons alone, and count the undoped crystal's own among them.", "The values without an axis are for grains of all orientations side by side.", "While one sign of carrier conducts, the coefficient depends on how the relaxation time changes with energy, and not on its length. The second set of values has scattering in proportion to the density of states, which in doped crystals missed measurements by more, nearly always falling short, and sometimes had the wrong sign.", "Doping only moves the Fermi level in the static crystal's bands, which is crude at 10²¹ per cm³. Phonon drag and polarons are left out, and whether the crystal can be so doped or so heated isn't calculated."], "caution": "Some of these results are doubtful; see the notes after them.", "values": {"net_doping_per_cm3": [1e+18, 1e+19, 1e+20, 1e+21], "seebeck_coefficient_microvolt_per_K": {"300 K": [-87, -33, null, null], "600 K": [-151, -66, null, null], "900 K": [-141, -97, null, null]}, "seebeck_coefficient_with_scattering_by_density_of_states_microvolt_per_K": {"300 K": [-32, -2, null, null], "600 K": [-79, -6, null, null], "900 K": [-84, -17, null, null]}, "seebeck_coefficient_by_axis_microvolt_per_K": {"a": {"300 K": [-86, -32, null, null], "600 K": [-149, -64, null, null], "900 K": [-133, -95, null, null]}, "c": {"300 K": [-88, -34, null, null], "600 K": [-157, -68, null, null], "900 K": [-159, -100, null, null]}}, "conductivity_over_relaxation_time_1e18_per_ohm_m_s": {"300 K": [0.69, 3.8, null, null], "600 K": [0.65, 3.6, null, null], "900 K": [1.0, 3.5, null, null]}, "conductivity_over_relaxation_time_by_axis_1e18_per_ohm_m_s": {"a": {"300 K": [0.71, 3.8, null, null], "600 K": [0.66, 3.6, null, null], "900 K": [1.0, 3.4, null, null]}, "c": {"300 K": [0.66, 3.8, null, null], "600 K": [0.62, 3.7, null, null], "900 K": [0.98, 3.5, null, null]}}, "undoped_seebeck_coefficient_microvolt_per_K": {"300 K": -310, "600 K": -173, "900 K": -133}, "undoped_seebeck_coefficient_with_scattering_by_density_of_states_microvolt_per_K": {"300 K": -333, "600 K": -152, "900 K": -101}, "undoped_seebeck_coefficient_by_axis_microvolt_per_K": {"a": {"300 K": -287, "600 K": -160, "900 K": -121}, "c": {"300 K": -361, "600 K": -203, "900 K": -161}}, "undoped_conductivity_over_relaxation_time_1e18_per_ohm_m_s": {"300 K": 0.013, "600 K": 0.26, "900 K": 0.83}, "undoped_conductivity_over_relaxation_time_by_axis_1e18_per_ohm_m_s": {"a": {"300 K": 0.013, "600 K": 0.27, "900 K": 0.85}, "c": {"300 K": 0.011, "600 K": 0.24, "900 K": 0.78}}, "undoped_carriers_of_each_sign_per_cm3": {"300 K": 1.3e+16, "600 K": 3.6e+17, "900 K": 1.6e+18}, "fermi_level_above_the_conduction_band_bottom_eV": {"300 K": [0.11, 0.36, null, null], "600 K": [0.09, 0.34, null, null], "900 K": [0.1, 0.32, null, null]}, "conductivity_mass_in_electron_masses": {"300 K": [0.041, 0.075, null, null], "600 K": [0.047, 0.077, null, null], "900 K": [0.059, 0.082, null, null]}, "seebeck_mass_in_electron_masses": {"300 K": [0.031, 0.051, null, null], "600 K": [0.034, 0.052, null, null], "900 K": [0.041, 0.054, null, null]}, "highest_power_factor_over_relaxation_time_1e10_W_per_m_K2_s": {"300 K": 0.56, "600 K": 1.6, "900 K": 3.3}, "doping_at_that_power_factor_per_cm3": {"300 K": 4e+17, "600 K": 3e+18, "900 K": 1e+19}, "seebeck_coefficient_at_that_power_factor_microvolt_per_K": {"300 K": -132, "600 K": -105, "900 K": -89}, "with_a_coefficient_of_at_least_100_microvolt_per_K": {"highest_power_factor_over_relaxation_time_1e10_W_per_m_K2_s": {"900 K": 3.2}, "doping_at_that_power_factor_per_cm3": {"900 K": 9e+18}, "seebeck_coefficient_at_that_power_factor_microvolt_per_K": {"900 K": -101}}, "gap_of_these_bands_eV": 0.21}, "structure": {"cell": {"a": 4.304, "c": 52.931}, "sites": [["Hg", "3a", 0, 0, 0], ["In", "3a", 0, 0, 0.1972], ["In", "3a", 0, 0, 0.3978], ["In", "3a", 0, 0, 0.5965], ["In", "3a", 0, 0, 0.7975], ["As", "3a", 0, 0, 0.0483], ["As", "3a", 0, 0, 0.2471], ["As", "3a", 0, 0, 0.4477], ["As", "3a", 0, 0, 0.8474], ["Se", "3a", 0, 0, 0.6458]], "relaxed_in": "r²SCAN+rVV10", "starting_structure": "a calculated one, made by putting other elements into a structure from the Materials Project or the Crystallography Open Database and relaxing it with the learned potential PET-OMat"}, "ground_state": {"method": "r²SCAN+rVV10", "program": "dft", "energy_above_hull_meV_per_atom": 10, "magnetic_order": "none"}, "notes_on_the_results": {"notes": ["The bands are r²SCAN's, corrected by a fit to HSE06's own levels at 46 k-points. Near the edges the fit misses a point that is left out of it by about 9 meV, on average.", "The bands have a gap of 0.21 eV, against a gap of 0.02 eV in r²SCAN with spin–orbit coupling. HSE06 was made self-consistent on a thin k-mesh, which can widen a narrow gap by about 0.05 eV.", "Within 0.3 eV of their bottom, the conduction bands have minima at Γ (one valley). Near the valence band's top the fit misses one of HSE06's own levels by 32 meV.", "If the real crystal has a gap, even HSE06 may leave it too narrow or closed, since the structure was relaxed without one, which can move the bonds that set it.", "The undoped crystal's own electrons and holes change the coefficient by 10 μV/K or more up to 10¹⁸ per cm³ at 600 K and up to 10¹⁸ at 900 K, and the second set's often at heavier doping and lower temperature too. Those values hang on the gap, and on giving electrons and holes the same relaxation time.", "A null Seebeck coefficient at one doping is where the Fermi level would lie over 0.5 eV beyond the gap, which wasn't calculated.", "The highest power factor is sought among the dopings of 10¹⁷ to 10²¹ per cm³ that give the coefficient the carriers' own sign, and leave the Fermi level within 0.5 eV of the gap. At 900 K its coefficient is under 100 μV/K in size, so the carriers' own conduction of heat would leave a poor thermoelectric.", "The remaining notes are on the crystal's structure and ground state.", "The ground state's bands, in r²SCAN+rVV10, touch or overlap only slightly, and that functional can close a real gap."]}, "run_times": {"this_property": ["r²SCAN single point, 2 runs (10 atoms): 14 s (49 k-points) and 35 s (361 k-points) on 4 vCPUs (AMD EPYC).", "r²SCAN single point with band energies, 2 runs (10 atoms, 196 k-points): 16 s (bands at 88 k-points) and 42 s (bands at 280 k-points) on 16 vCPUs (AMD EPYC).", "r²SCAN single point with band energies (10 atoms, 196 k-points, bands at 3 k-points): 23 s on 4 vCPUs (AMD EPYC).", "r²SCAN+SOC single point with band energies, 6 runs (10 atoms, 200 k-points): from 27 s (bands at 9 k-points) to 2.1 min (bands at 55 k-points) on 16 vCPUs (AMD EPYC), summing to 5.2 min.", "Gaussian-process model of a hybrid's correction to the bands, 4 runs: 1 to 2 s each on 4 vCPUs (Intel Xeon), summing to 5 s.", "HSE06+SOC single point with band energies, 3 runs (10 atoms, 16 k-points, light settings): from 5.9 min (bands at 12 k-points) to 9.3 min (bands at 18 k-points) on 16 vCPUs (AMD EPYC), summing to 22 min.", "BoltzTraP2, band interpolation and Boltzmann transport (10 atoms, 24 bands, 95 irreducible k-points): 12 s on 4 vCPUs (Intel Xeon).", "BoltzTraP2, band interpolation and search for valleys (10 atoms, 24 bands, 95 irreducible k-points): 9 s on 4 vCPUs (Intel Xeon).", "Together these used 7.7 vCPU-hours."]}}